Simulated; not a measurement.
{"formula": "Dy4PdGa12", "space_group": "Im-3m", "property": "plasma frequency and Fermi velocity", "method": {"name": "r²SCAN", "program": "Our DFT code and BoltzTraP2 26.3.1", "known_error": "In our tests on 28 metals, its plasma frequencies missed the measured ones by 13% in the median and were mostly too high, most of all in the magnets Fe and FeSn, at 1.7 and 2.6 times the measured."}, "notes": ["BoltzTraP2 interpolated the bands from 8436 irreducible k-points. The sums over the Fermi surface are at 300 K, without spin–orbit coupling. The plasma frequency is Drude's, unscreened. All electrons are taken to have one mean free path λ, which isn't calculated. Correlations that make electrons heavier are left out.", "The remaining notes are on the crystal's structure and ground state.", "Dy is calculated as trivalent, with its 4f electrons held in the core, so their moment and levels are left out. Its PAW file is pslibrary's, regenerated with an added f projector that was set by agreement with VASP."], "structure": {"cell": {"a": 8.553}, "sites": [["Dy", "8c", 0.25, 0.25, 0.25], ["Pd", "2a", 0, 0, 0], ["Ga", "12d", 0.25, 0, 0.5], ["Ga", "12e", 0.2974, 0, 0]], "relaxed_in": "r²SCAN", "starting_structure": "a calculated one from the Materials Project"}, "values": {"plasma_frequency_eV": 3.59, "rms_fermi_velocity_1e5_m_per_s": 6.61, "resistivity_times_mean_free_path_1e-16_ohm_m2": 27.1}, "ground_state": {"method": "r²SCAN", "program": "our DFT code", "energy_above_hull_meV_per_atom": 0, "magnetic_order_without_4f_moments": "none"}, "notes_on_the_results": {"notes": ["On their own k-mesh, these sums have 0.21 states per eV and atom at the Fermi level."]}, "run_times": {"this_property": ["Our DFT code, r²SCAN single point with band energies (17 atoms, 6×6×6 k-mesh, bands at 20 k-points): 26 s on 4 vCPUs (Intel Xeon).", "Our DFT code, r²SCAN single point with band energies, 19 runs (17 atoms, 6×6×6 k-mesh): from 11 s (bands at 35 k-points) to 2.4 min (bands at 1,687 k-points) on 16 vCPUs (AMD EPYC), summing to 20 min.", "BoltzTraP2, band interpolation and Boltzmann transport, 7 runs (17 atoms, 6 bands): from 7 s (20 irreducible k-points) to 2.3 min (3,107 irreducible k-points) on 4 vCPUs (Intel Xeon), summing to 3.4 min.", "BoltzTraP2, band interpolation and Boltzmann transport (17 atoms, 6 bands, 8,436 irreducible k-points): 13 min on 32 vCPUs (Intel Xeon).", "Together these used 12 vCPU-hours."]}}